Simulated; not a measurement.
{"formula": "Ca5GaBi6", "space_group": "C2/m", "property": "orbital make-up of the electronic states", "method": {"name": "r²SCAN+rVV10, with Löwdin's projections of the states", "program": "our DFT code", "known_error": "In our tests on 61 crystals, our DFT code and VASP agreed within 0.05 eV on a centre and 1 point on a share nine times in ten, but another choice of orbitals often changes a share by 10 to 60% of itself, and typically moves a centre by 0.1 eV, or by 0.3 for an early metal's d and 0.7 for a metal's p."}, "notes": ["Our DFT code projects the states on free atoms' orbitals, made orthogonal by Löwdin's method, and our own script averages over energy, so counts and shares are approximate.", "A shell's centre is the mean energy of the middle 80% of its filled states, over all its element's atoms, and its marks are the means around their 10% and 90% points. Its count includes its share of the bonds, so a formally empty shell has one too.", "Energies are from the Fermi level, and states are counted down to −17 eV. A shell may have gaps between its marks, so its centre is a mean and needn't be a level. Weight in a distant band can pull a mark far out, and the centre too.", "Densities of states are of both spins, and are converged to about 5%, except beside narrow peaks and in dips. Those at the Fermi level are averaged over about 0.1 eV, so beside a steep edge they take in its tail.", "The rest of the states lies in shells that aren't named, such as most elements' outer s, or in no orbital, as between the atoms. Most metals' empty p shells aren't projected on, so their neighbours' counts and shares take in part of that weight.", "The empty d shell of Ca is projected on for the shares, and not for the counts.", "The d shell of Ca is wide enough to take in part of the neighbours' states, so its weight at the Fermi level can be too high.", "These states are calculated without spin–orbit coupling, which would split Bi 6p.", "The remaining notes are on the crystal's structure and ground state.", "The crystal's structure is within 0.1 Å of space group Immm."], "values": {"filled_shells": {"Ga 4s": {"electrons_per_atom": 1.8, "centre_eV": -5.24, "lower_mark_eV": -6.6, "upper_mark_eV": -1.1}, "Ga 4p": {"electrons_per_atom": 1.7, "centre_eV": null, "lower_mark_eV": null, "upper_mark_eV": -0.8}, "Bi 6s": {"electrons_per_atom": 1.9, "centre_eV": -10.97, "lower_mark_eV": -11.9, "upper_mark_eV": -7.7}, "Bi 6p": {"electrons_per_atom": 4.0, "centre_eV": -2.52, "lower_mark_eV": -4.4, "upper_mark_eV": -0.8}}, "states_at_the_fermi_level_per_eV_per_atom": 0.43, "mean_states_per_eV_per_atom_in_ranges_from_the_fermi_level": {"−1.5 to 0 eV": 0.43, "−0.3 to 0 eV": 0.31, "0 to 0.3 eV": 0.41, "0 to 1.5 eV": 0.52}, "shares_at_the_fermi_level_percent": {"Bi 6p": 60, "Ca 3d": 23, "Ga 4p": 6, "Bi 6s": 3, "Ga 4s": 1, "the rest": 5}, "states_at_the_fermi_level_per_eV_per_atom_of_its_element": {"Ca 3d": 0.24, "Ga 4s": 0.06, "Ga 4p": 0.34, "Bi 6s": 0.03, "Bi 6p": 0.52}}, "structure": {"cell": {"a": 16.363, "b": 8.961, "c": 5.044, "beta": 107.76}, "sites": [["Ca", "2a", 0, 0, 0], ["Ca", "4i", 0.1721, 0, 0.6717], ["Ca", "4i", 0.3556, 0, 0.3563], ["Ga", "2b", 0, 0.5, 0], ["Bi", "4h", 0, 0.2399, 0.5], ["Bi", "8j", 0.1685, 0.2472, 0.1674]], "relaxed_in": "r²SCAN+rVV10", "starting_structure": "a calculated one from the Alexandria database"}, "ground_state": {"method": "r²SCAN+rVV10", "program": "our DFT code", "energy_above_hull_meV_per_atom": 105, "magnetic_order": "none"}, "notes_on_the_results": {"notes": ["Part of Ga 4p lies far down, among the s bands, which pull its lower mark down to −10.4 eV, and can pull its centre too, which comes out at −3.37 eV, so neither is given as a value.", "Within 1.5 eV of the Fermi level the density of states, per eV and atom and averaged over about 0.1 eV, is highest (0.78) at the upper end of that range. Within 1.5 eV of the Fermi level it is lowest (0.27) at −0.30 eV."]}, "run_times": {"this_property": ["Our DFT code, r²SCAN+rVV10 single point with density of states, 2 runs (12 atoms, 200 k-points, 1,134-point k-mesh for the density of states): 73 to 74 s each on 16 vCPUs (AMD EPYC).", "Of these, the runs added for the analysis of the shells (methods run: r²SCAN+rVV10) used 19 vCPU-minutes.", "Of these, the runs added for the analysis of the Fermi level (methods run: r²SCAN+rVV10) used 20 vCPU-minutes.", "A calculation may also rest on runs that weren't added for it."]}}